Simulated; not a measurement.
{"formula": "RbGeH", "space_group": "P2_1/m", "property": "relaxed structure and formation energy", "method": {"name": "r²SCAN+rVV10", "program": "dft", "known_error": "On layered crystals in our tests, it missed measured formation enthalpies by 0.08 eV per atom and volumes by 1.9% on average. Its competing phases and elements may have used any of our builds. Put on one zero, their energies agreed within 0.13 meV per atom in nine of ten, but about one magnetic run in fifty ended in another state."}, "notes": ["A learned potential took the relaxation's first steps, and DFT finished it. No distortion of lower symmetry was looked for, except any that an order of spins or orbitals brings, so the crystal may be unstable against one.", "The hull is built from a list of measured and predicted phases of these elements, in the same method. Most of those were relaxed by a learned potential and then loosely by DFT, which in a few left the potential's cell as it was.", "The formation energy leaves out zero-point energy, which matters with so much hydrogen.", "The formation energy is relative to bcc Rb, diamond Ge and H₂ molecules.", "Our list of phases has no other structure of this formula, so none was compared."], "caution": "Some of these results are doubtful; see the notes after them.", "values": {"formation_energy_eV_per_atom": -0.234, "energy_above_hull_meV_per_atom": 4, "cohesive_energy_eV_per_atom": 2.64, "band_gap_eV": 0.78, "gap_is_direct": false, "least_direct_gap_eV": 0.89, "density_g_per_cm3": 3.58, "volume_Å3_per_atom": 24.58, "magnetic_order": "none", "dimensions_of_bonding": 2, "is_polar": false, "nearest_neighbours_Å": {"Ge–H": 1.6, "Rb–H": 2.71}, "neighbours": {"Rb": "3 H (2 at 2.71 and 1 at 2.78 Å) and 5 Ge (2 at 3.57, 2 at 3.61 and 1 at 3.69 Å)", "Ge": "1 H at 1.60 Å, 2 Ge at 2.62 Å (Ge–Ge–Ge 105°) and 5 Rb (2 at 3.57, 2 at 3.61 and 1 at 3.69 Å)", "H": "1 Ge at 1.60 Å and 3 Rb (2 at 2.71 and 1 at 2.78 Å) [HGeRb₃ tetrahedron, angles 100 to 112°]"}, "lowest_mixture_of_other_formulas": [{"formula": "RbGeH3", "space_group": "Pnma", "share_of_atoms": 0.556, "formation_energy_eV_per_atom": -0.201, "structure_is_by_analogy": true}, {"formula": "RbGe", "space_group": "P-43n", "share_of_atoms": 0.444, "formation_energy_eV_per_atom": -0.284, "structure_is_from": "the Materials Project"}], "energy_above_that_mixture_meV_per_atom": 4}, "structure": {"cell": {"a": 5.319, "b": 4.159, "c": 7.114, "beta": 110.43}, "sites": [["Rb", "2e", 0.1665, 0.25, 0.3012], ["Ge", "2e", 0.4235, 0.25, 0.8817], ["H", "2e", 0.1328, 0.25, 0.9024]], "relaxed_in": "r²SCAN+rVV10", "before_relaxation": {"source": "a calculated one from the Open Quantum Materials Database", "space_group": "P2_1/m", "cell": {"a": 5.48, "b": 4.219, "c": 7.152, "beta": 110.89}, "sites": [["Rb", "2e", 0.1676, 0.25, 0.298], ["Ge", "2e", 0.4287, 0.25, 0.8795], ["H", "2e", 0.1393, 0.25, 0.8941]]}}, "notes_on_the_results": {"notes": ["The strongest bonds, judged by their lengths, form layers, and the shortest contact between those is Rb–Ge at 3.87 Å.", "The relaxed crystal is itself among the listed phases, one from OQMD.", "No moments survive from a start with parallel spins.", "The band gap is indirect, from a point near k = (0.4, 0, 0.19) to a point near k = (0.15, 0, 0.36). At their nearest, the two edges' k-points lie 0.30 Å⁻¹ apart. The least direct gap lies at a point near k = (0.22, 0, 0.33). Here k is in the reciprocal axes of the conventional cell.", "At its size, the gap in r²SCAN+rVV10 is typically 20 to 40% too narrow, by our tests, and can be under half the real one."]}, "run_times": {"relaxation_and_ground_state": ["The learned potential PET-MAD, first guess at the structure, which DFT may not use (6 atoms): 13 s on 4 vCPUs (AMD EPYC).", "r²SCAN+rVV10 single point, 2 runs (6 atoms): 5 s (270 k-points) and 10 s (72 k-points, spin-polarised) on 4 vCPUs (AMD EPYC).", "r²SCAN+rVV10 relaxation (6 atoms, 72 k-points, 8 steps): 14 s on 4 vCPUs (AMD EPYC).", "r²SCAN+rVV10 single point with band energies (6 atoms, 150 k-points, bands at 258 k-points): 7 s on 16 vCPUs (AMD EPYC).", "r²SCAN+rVV10 single point with band energies, 2 runs (6 atoms, 150 k-points): 7 s (bands at 23 k-points) and 9 s (bands at 22 k-points) on 4 vCPUs (AMD EPYC).", "Together these used 5.7 vCPU-minutes."]}}